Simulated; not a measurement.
{"formula": "Pd2Te2Se", "space_group": "P2_1/m", "property": "Bader charges", "method": {"name": "r²SCAN, with Bader's analysis of the density", "program": "our DFT code", "known_error": "In our tests on over 100 crystals, our DFT code's and VASP's mean charges of an element differed by 0.01 e in the median, and by about 0.3 e at most, in perchlorates, where our DFT code's match a calculation with all the electrons."}, "notes": ["Sites are numbered by element in the order of the structure's list, and are given only where an element's atoms differ by 0.05 e or more.", "A Bader charge is not an oxidation state: in a salt it's usually smaller, and in an alloy it also counts how the atoms share the space.", "Our own script averages the atoms' charges, and gives any maximum of the density on a bond between two like atoms of a non-metal or metalloid to those atoms.", "Electrons between the atoms, as in an electride, count as an atom's unless the density has a maximum there.", "The values leave out spin–orbit coupling."], "values": {"mean_charges_e": {"Pd": -0.02, "Te": 0.19, "Se": -0.35}, "charges_of_unlike_sites_e": {"Te1": 0.16, "Te2": 0.22}, "mean_basin_volumes_Å3": {"Pd": 17.5, "Te": 27.7, "Se": 23.9}}, "structure": {"cell": {"a": 5.737, "b": 3.855, "c": 10.356, "beta": 92.65}, "sites": [["Pd", "2e", 0.001, 0.25, 0.1687], ["Pd", "2e", 0.7521, 0.25, 0.4146], ["Te", "2e", 0.2566, 0.25, 0.4097], ["Te", "2e", 0.7526, 0.25, 0.9367], ["Se", "2e", 0.2805, 0.25, 0.7544]], "relaxed_in": "r²SCAN", "starting_structure": "a calculated one from the Alexandria database"}, "ground_state": {"method": "r²SCAN", "program": "our DFT code", "energy_above_hull_meV_per_atom": 50, "magnetic_order": "none"}, "run_times": {"this_property": ["Our DFT code, r²SCAN single point with Bader charges (10 atoms, 396 k-points): 30 s on 16 vCPUs (AMD EPYC)."]}}